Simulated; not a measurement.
{"formula": "AgSe4", "space_group": "P2_1/c", "property": "band gap", "method": {"name": "HSE06, without phonons or spin–orbit coupling", "program": "dft", "known_error": "In our tests HSE06 closed several narrow gaps, of up to 0.3 eV, and an optical one of 0.75 eV. A zero can also be false where the real crystal has a lower symmetry."}, "notes": ["The calculation keeps the crystal's symmetry, so it could miss a gap that needs orbitals or charges to order, or atoms to pair."], "structure": {"cell": {"a": 5.466, "b": 6.273, "c": 7.883, "beta": 113.75}, "sites": [["Ag", "2a", 0, 0, 0], ["Se", "4e", 0.2798, 0.1455, 0.5972], ["Se", "4e", 0.2838, 0.7069, 0.8123]], "relaxed_in": "r²SCAN+rVV10", "starting_structure": "a calculated one from the Alexandria database"}, "values": {"band_gap_eV": 0.0}, "ground_state": {"method": "r²SCAN+rVV10", "program": "dft", "energy_above_hull_meV_per_atom": 93, "band_gap_eV": 0.0, "magnetic_order": "none"}, "run_times": {"this_property": ["HSE06 single point with band energies (10 atoms, 60 k-points, bands at 13 k-points): 79 s on 16 vCPUs (Intel Xeon).", "HSE06 single point (10 atoms, 60 k-points): 23 s on 16 vCPUs (Intel Xeon).", "Together these used 27 vCPU-minutes."]}}